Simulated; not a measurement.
{"formula": "EuPd2Al3", "space_group": "P6/mmm", "property": "relaxed structure and formation energy", "method": {"name": "r²SCAN", "program": "dft", "known_error": "On alloys and other crystals with few anions or none in our tests, it missed measured formation enthalpies by 0.05 eV per atom and volumes by 1.5% on average. Its competing phases and elements may have used one too. Put on one zero, their energies agreed within 0.13 meV per atom in nine of ten, but about one magnetic run in fifty ended in another state."}, "notes": ["A learned potential took the relaxation's first steps, and DFT finished it. No distortion of lower symmetry was looked for, except any that an order of spins or orbitals brings, so the crystal may be unstable against one.", "The hull is built from a list of measured and predicted phases of these elements, in the same method. Most of those were relaxed by a learned potential and then loosely by DFT, which in a few left the potential's cell as it was.", "In our tests the cohesive energies of 22 transition metals missed by 0.4 eV per atom on average, and a compound carries its elements' errors in proportion.", "The states at the Fermi level are averaged over about 0.1 eV.", "A label such as Eu1 counts that element's sites, in the structure's order.", "r²SCAN puts Eu's filled 4f levels too high, which narrows the gap of a compound of divalent Eu or closes it, and its volume can be 5% too small.", "r²SCAN can choose the wrong magnetic order in a metal."], "caution": "Some of these results are doubtful; see the notes after them.", "structure": {"cell": {"a": 9.443, "c": 4.262}, "sites": [["Eu", "1a", 0, 0, 0], ["Eu", "2d", "1/3", "2/3", 0.5], ["Pd", "6l", 0.1844, 0.3688, 0], ["Al", "3f", 0.5, 0, 0], ["Al", "6k", 0.3029, 0, 0.5]], "relaxed_in": "r²SCAN", "before_relaxation": {"source": "a measured one from the Crystallography Open Database", "space_group": "P6/mmm", "cell": {"a": 9.46, "c": 4.275}, "sites": [["Eu", "1a", 0, 0, 0], ["Eu", "2d", "1/3", "2/3", 0.5], ["Pd", "6l", 0.1841, 0.3682, 0], ["Al", "3f", 0.5, 0, 0], ["Al", "6k", 0.3025, 0, 0.5]]}}, "values": {"formation_energy_eV_per_atom": -0.802, "energy_above_hull_meV_per_atom": 0, "cohesive_energy_eV_per_atom": 4.33, "band_gap_eV": 0.0, "states_at_fermi_level_per_eV_per_atom": 0.73, "unenhanced_sommerfeld_coefficient_mJ_per_K2_per_mol_of_atoms": 1.73, "density_g_per_cm3": 6.75, "volume_Å3_per_atom": 18.28, "magnetic_order": "ferromagnetic", "kind_of_order_is_decided_in_this_method": false, "net_moment_μB_per_formula_unit": 7.12, "dimensions_of_bonding": 3, "is_polar": false, "nearest_neighbours_Å": {"Pd–Al": 2.59, "Eu–Pd": 3.02}, "neighbours": {"Eu1": "6 Pd at 3.02 Å and 12 Al at 3.57 Å", "Eu2": "6 Pd at 3.24 Å and 12 Al (6 at 3.30 and 6 at 3.46 Å)", "Pd": "6 Al (2 at 2.59 and 4 at 2.62 Å), 2 Pd at 3.02 Å and 3 Eu (1 at 3.02 and 2 at 3.24 Å)", "Al1": "4 Pd at 2.59 Å, 4 Al at 2.83 Å and 4 Eu at 3.46 Å", "Al2": "4 Pd at 2.62 Å, 4 Al (2 at 2.83 and 2 at 2.86 Å) and 4 Eu (2 at 3.30 and 2 at 3.57 Å)"}, "lowest_mixture_of_other_formulas": [{"formula": "EuPdAl2", "space_group": "Cmcm", "share_of_atoms": 0.667, "formation_energy_eV_per_atom": -0.706, "structure_is_by_analogy": true}, {"formula": "PdAl", "space_group": "P2_13", "share_of_atoms": 0.333, "formation_energy_eV_per_atom": -0.926, "structure_is_from": "the Materials Project"}], "energy_above_that_mixture_meV_per_atom": -23}, "measured": ["Measured at an unlisted temperature: a = 9.460 Å and c = 4.275 Å (Cordier and Dietrich, Zeitschrift für Kristallographie - New Crystal Structures 212, 287, 1997; COD 8104057). The relaxed volume is 0.7% smaller. In the measured cell, the relaxed fractional coordinates put every atom within 0.01 Å of its measured place.", "Measured: volume 18.41 Å³/atom (diffraction)."], "notes_on_the_results": {"notes": ["The formation energy is relative to distorted bcc Eu (antiferromagnetic in r²SCAN), fcc Pd (ferromagnetic in r²SCAN, unlike the real metal; the moments lower it by about 10 meV per atom) and fcc Al.", "Another structure of this formula, in space group P6/mmm too but with its atoms arranged differently, lies 20 meV per atom above the crystal.", "The relaxed crystal is itself among the listed phases, one from the Materials Project, and the Materials Project or the COD lists a sample in its space group.", "The magnetic order is undecided, since the lowest states are too close to rank with confidence."]}, "run_times": {"relaxation_and_ground_state": ["r²SCAN single point (18 atoms, 54 k-points, spin-polarised): 31 s on 4 vCPUs (AMD EPYC).", "r²SCAN single point, 15 runs (spin-polarised): from 13 s (18 atoms, 225 k-points, light settings) to 2.3 min (36 atoms, 180 k-points, light settings) on 16 vCPUs (AMD EPYC), summing to 12 min.", "r²SCAN relaxation (18 atoms, 144 k-points, spin-polarised, 5 steps): 18 s on 16 vCPUs (AMD EPYC).", "r²SCAN single point with band energies (18 atoms, 324 k-points, bands at 92 k-points, spin-polarised): 41 s on 16 vCPUs (AMD EPYC).", "Together these used 3.5 vCPU-hours."]}}